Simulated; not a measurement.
{"formula": "Mg2SiSe4", "space_group": "Pnma", "property": "point defect", "of": {"defect": "Si vacancy"}, "method": {"name": "HSE06 supercell at one k-point, with the atoms held where r²SCAN left them after a search in PBEsol, and corrected for its size", "program": "VASP 6.6.1, with our DFT code for the band gap and the permittivities, and pydefect 0.10.1 for the correction", "known_error": "This sort of defect wasn't checked systematically, but donors' levels deeper than 0.1 eV were 0.3 eV from measured ones on average, and anion vacancies' 0.5 eV; it binds localised holes less deeply than our study in r²SCAN, by up to 2 eV in the widest gaps."}, "notes": ["Charges from +2 to −4 were calculated, in a supercell of 56 atoms whose images lie 10.0 Å apart. There, at one mean-value k-point, away from Γ, VASP relaxed 50 defect structures with PBEsol, and then, with r²SCAN, the best at each charge that the defect held. A relaxation stops, often at its first step in the second functional, once it is predicted to gain under 4 meV more in the first or 8 meV in the second, and that gain is counted. One that runs out of steps may have up to 50 meV left. The size correction (after Kumagai and Oba) uses a static permittivity of 9.4 to 10.7 by axis.", "VASP then ran HSE06 on six of the defect's structures and on the perfect cell, with the atoms held. Those are the states that were stable in r²SCAN or might become so, and the hybrid hasn't tested any other charge. The valence-band top is the perfect cell's highest level, moved by r²SCAN's step from its k-point to the true top, and the gap of 3.1 eV is HSE06's by our DFT code.", "The remaining notes are on the crystal's structure and ground state.", "The gap in r²SCAN is typically 20 to 30% too narrow, by our tests."], "caution": "Some of these results are doubtful; see the notes after them.", "structure": {"cell": {"a": 13.405, "b": 7.831, "c": 6.254}, "sites": [["Mg", "4a", 0, 0, 0], ["Mg", "4c", 0.2318, 0.25, 0.4939], ["Si", "4c", 0.4111, 0.25, 0.9045], ["Se", "4c", 0.0677, 0.25, 0.7431], ["Se", "4c", 0.4076, 0.25, 0.2646], ["Se", "8d", 0.1673, 0.5212, 0.2491]], "relaxed_in": "r²SCAN", "starting_structure": "a calculated one from the Materials Project"}, "values": {"stable_charges": null, "transition_levels": null}, "ground_state": {"method": "r²SCAN", "program": "our DFT code", "energy_above_hull_meV_per_atom": 0, "magnetic_order": "none"}, "notes_on_the_results": {"notes": ["Its levels in HSE06 aren't settled, since not every run finished soundly.", "Counting from the valence-band top, the study from r²SCAN's energies, in the same gap, has (+2/+1) at 0.85 eV; (+1/0) at 1.29 eV; (0/−3) unsettled at 1.88 eV; (−3/−4) at 2.56 eV. That study's energy at a charge of −3 isn't plain r²SCAN's, whose self-interaction tends to spread a carrier. The trapped hole's energy is taken from its orbital, as calculated in the same structure without that carrier. Not all of that study's levels are settled.", "These further numbers aren't settled. By HSE06's own states, at +2, +1, 0, −3 and −4, (+2/+1) lies 0.91 eV above the valence-band top, (+1/0) lies 1.24 eV above the valence-band top, (0/−3) lies 1.01 eV below the conduction-band bottom and (−3/−4) lies 0.83 eV below the conduction-band bottom."]}, "run_times": {"this_property": ["Our DFT code, r²SCAN single point (28 atoms, 18 k-points): 23 s on 4 vCPUs (AMD EPYC).", "Our DFT code, HSE06 single point (28 atoms, 18 k-points): 1.9 min on 32 vCPUs (AMD EPYC).", "Our DFT code, r²SCAN single point with band energies (28 atoms, 32 k-points, bands at 4 k-points): 14 s on 16 vCPUs (AMD EPYC).", "Our DFT code, r²SCAN DFPT Γ-point phonons, permittivity and Born charges with their ground state (28 atoms, 24 k-points, further k-points of its own for the field's response): 3.7 min on 16 vCPUs (AMD EPYC).", "pydefect, finite-size charge corrections, 61 runs: 2 to 5 s each on 4 vCPUs, summing to 2.5 min.", "Its runs, timed or not, include those on the perfect crystal, and the semilocal search for the defect's structures."]}}